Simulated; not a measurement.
{"step": "SiI2CH3* → SiICH3* + I*", "face": "C54-TiSi₂(111)", "about": "Part of a network of reactions for the thermal atomic layer deposition of TiSi2 on itself. The slab was cut from the crystal at rev-vdW-DF2's lattice (a = 4.805, b = 8.267, c = 8.541 Å), and is 6.9 Å thick, with its lowest 42% of atoms held and Si outermost. In rev-vdW-DF2 it had the lowest surface energy of 26 endings of 9 low-index faces that aren't polar, each in its smallest cell, at chemical potentials midway between those of the film's equilibria with its two neighbouring solids. In rev-vdW-DF2's tests of this slab with Cl, CO and an adatom, a finer k-mesh than the energies' moved an energy of adsorption by up to 0.01 eV (1.1%), a wider cell (where the site was the same) by 0.006 eV (0.5%), and more held layers by 0.04 eV (3.5%), where the percentages are of those energies' mean size. The film is taken to be this form of the crystal, though it may grow in another, or be amorphous.", "method": "Plane-wave PAW DFT in our DFT code. rev-vdW-DF2 made the structures and vibrations, from starts that learned potentials proposed, and r²SCAN+rVV10, optB88-vdW and RPBE are single points on those structures. optB88-vdW is close kin to rev-vdW-DF2, so their agreement shows little, and RPBE has no dispersion, so it binds large fragments too weakly. A star marks what is adsorbed. Each fragment is alone in its cell on a clean face, where a film that grows is crowded and rough. Energies are electronic, with no zero-point energy unless they say so. The slab is Ti24Si48, with its lowest 30 atoms held, in a cell of 1.36 nm² by 22.5 Å, with a dipole correction. Its k-mesh is 2×2 shifted for structures and 3×3 for energies, which are extrapolated from a Gaussian smearing of 0.2 eV. Each energy had a search for lower electronic states. rev-vdW-DF2's also tested for a magnet, and the other methods have spin only where it found one. Wavenumbers are with the slab held still, so by the reduced mass the stretch of a bond to one of its atoms is too low, by up to about half where that atom is much the lighter. Reactants and products are each at their lowest found, and apart, from runs that aren't among those timed here. Atoms count as bonded within 1.22 times the sum of their covalent radii plus 0.1 Å, and hollows of different stacking aren't told apart.", "search": "The learned potential PET-MAD began 18 scans and 40 guesses with the bonds half made, and refined the lowest, which it also tried at 24 other places. Another learned potential climbed from 32 copies of the lowest tops. DFT tried 4 of the lowest paths, and a lower one may exist. Moves between sites and conformers are taken to be faster than the step. One calculator jumped between all these structures, which is the likely cause of any warning on its trajectory's energy.", "known_errors": ["Against 15 barriers of small molecules on Ru, Rh, Ir and NiAl, derived from measurements (three are those of functionals that match molecular beams, one of them RPBE), the mean absolute error was 0.41 eV (46% of the mean size) in rev-vdW-DF2, 0.50 (55%) in r²SCAN+rVV10, 0.35 (39%) in optB88-vdW and 0.16 (18%) in RPBE. On average rev-vdW-DF2 put the 7 from the gas 0.56 eV (77%) too low, the 5 splittings on the surface 0.29 eV (31%) too low and the 3 recombinations 0.28 eV (22%) too high. In rev-vdW-DF2, 29 differences between them of over 0.2 eV (0.87 on average) were 58% off, and 86% had the right sign. So rev-vdW-DF2 missed our pass mark (0.2 eV and 25%, with differences under 50% off and 85% right in sign). RPBE met it. Trends between faces are barely tested. No measured case had a halogen, a precursor or a large ligand, or was on Mo or a silicide.", "A random 162 steps were searched again on PET-MAD alone, about three times as hard and from another seed. In rev-vdW-DF2 its top was over 0.1 eV lower (about 14% of a typical barrier) in 24, and that much higher in 11. Only 10 of the lower ones were converged saddles that lead to the products, and those were at most 0.5 eV lower.", "As a test of the program alone, VASP made r²SCAN+rVV10 single points on the same structures for 1099 steps of smaller fragments without spin. Its barriers differed from our DFT code's by a mean 0.004 eV (0.6% of their mean size), and by at most 0.03."], "outcome": "The top is a saddle that was converged on DFT's forces, with a negative curvature along its mode. DFT relaxations from its two sides gave the structures before and after it. Those could stop at 0.05 eV/Å, so either may be a shelf and no true minimum.", "top_above_the_reactants_eV": {"rev-vdW-DF2": 0.11, "r²SCAN+rVV10": 0.09, "optB88-vdW": 0.1, "RPBE": 0.06, "range": "0.05 eV, of values near zero (0.02 eV without RPBE)"}, "reaction_energy_eV": {"rev-vdW-DF2": -0.19, "r²SCAN+rVV10": -0.24, "optB88-vdW": -0.16, "RPBE": -0.24, "range": "0.08 eV, 39% of their mean size (0.08 eV without RPBE)", "signs": "agree"}, "rates": {"about": "By transition-state theory, at kT/h over the highest in free energy of the top and the two sides, with no tunnelling, diffusion or count of equivalent paths. Where two fragments meet, a constant is per site, and is to be multiplied by both coverages. The adsorbate's atoms vibrate harmonically on a rigid slab, with imaginary modes and those under 50 cm⁻¹ raised to that, which understates the entropy of what is loosely bound.", "°C": [200, 300, 400], "forward": {"rev-vdW-DF2_zero_point_change_to_the_top_eV": -0.02, "rev-vdW-DF2_prefactor_over_the_top_at_300_°C_per_s": "6.7e+12", "log10_rate_constant_per_s": {"rev-vdW-DF2": [11.8, 12.0, 12.1], "r²SCAN+rVV10": [12.0, 12.2, 12.3], "optB88-vdW": [11.9, 12.1, 12.2], "RPBE": [12.3, 12.4, 12.5], "range": [0.5, 0.4, 0.4], "range_without_RPBE": [0.2, 0.2, 0.2]}}, "backward": {"rev-vdW-DF2_zero_point_change_to_the_top_eV": -0.01, "rev-vdW-DF2_prefactor_over_the_top_at_300_°C_per_s": "4.9e+12", "log10_rate_constant_per_s": {"rev-vdW-DF2": [9.5, 10.1, 10.5], "r²SCAN+rVV10": [9.3, 9.9, 10.3], "optB88-vdW": [10.0, 10.5, 10.9], "RPBE": [9.5, 10.1, 10.5], "range": [0.7, 0.6, 0.6], "range_without_RPBE": [0.7, 0.6, 0.6]}}}, "in_rev-vdW-DF2": {"apart": {"SiI2CH3*": "Si to 1 Si and 1 Ti; I to 1 Si", "SiICH3*": "Si to 2 Si and 1 Ti", "I*": "I to 1 Si and 1 Ti"}, "along_the_path": {"before": {"eV_against_the_top_on_the_structures_mesh": -0.07, "parting_Si5–I7_Å": 2.7, "bonded": "Si to 1 Si and 1 Ti; I to 1 Si"}, "top": {"eV_against_the_top_on_the_structures_mesh": 0.0, "parting_Si5–I7_Å": 3.3, "bonded": "Si to 1 Si and 1 Ti; I to 1 Si"}, "after": {"eV_against_the_top_on_the_structures_mesh": -0.22, "parting_Si5–I7_Å": 4.63, "bonded": "Si to 1 Si and 1 Ti; I to 1 Si and 1 Ti"}}, "at_the_top": {"bonds_to_the_slab_Å": {"Si5–Ti(s)": [2.51], "Si5–Si(s)": [2.57], "I7–Si(s)": [2.63]}, "own_bonds_Å": {"C1–H2": 1.1, "C1–H3": 1.1, "C1–H4": 1.1, "C1–Si5": 1.89, "Si5–I6": 2.53}, "bader_charge_e": -0.48, "bader_charges_e": {"C1": -0.72, "H2": 0.04, "H3": 0.03, "H4": 0.03, "Si5": 1.03, "I6": -0.47, "I7": -0.42}, "work_function_eV": {"clean": 4.68, "with_it": 4.88}, "d_band_centre_of_the_bonded_atoms_when_clean_eV": 1.13, "largest_move_of_a_slab_atom_Å": 0.24, "wavenumbers_cm-1": "27i 21 25 40 48 64 92 111 173 182 214 314 662 731 774 1218 1381 1391 2935 3009 3046", "structure_Å": "C1 0.00 0.00 2.67; H2 -0.17 0.29 3.72; H3 -0.46 -0.99 2.49; H4 1.08 -0.08 2.49; Si5 -0.75 1.27 1.49; I6 -2.56 2.39 2.85; I7 1.38 3.51 2.63; Ti(s) -0.70 1.68 -0.98; Si(s) -2.37 -0.07 0.00; Si(s) 0.60 3.66 0.12"}}, "run_times": ["a search for a fragment's poses with the learned potential PET-MAD (79 atoms): 394 s on 16 vCPUs (AMD EPYC).", "a search for a step's saddles with the learned potential PET-MAD (79 atoms): 851 s on 16 vCPUs (AMD EPYC).", "rev-vdW-DF2 search for a saddle and its ends in our DFT code, with the learned potential PET-MAD choosing the steps, 2 runs (79 atoms): 379 to 707 s each on 16 vCPUs (AMD EPYC).", "rev-vdW-DF2 relaxation of a slab in our DFT code (72 atoms): 25 s on 16 vCPUs (AMD EPYC).", "rev-vdW-DF2 single point on a slab in our DFT code, with a search for lower electronic states, 3 runs (72 to 79 atoms): 15 to 297 s each on 16 vCPUs (AMD EPYC).", "r²SCAN+rVV10 single point on a slab in our DFT code, with a search for lower electronic states, 2 runs (72 to 79 atoms): 68 to 183 s each on 16 vCPUs (AMD EPYC).", "optB88-vdW single point on a slab in our DFT code, with a search for lower electronic states, 2 runs (72 to 79 atoms): 23 to 56 s each on 16 vCPUs (AMD EPYC).", "RPBE single point on a slab in our DFT code, with a search for lower electronic states, 2 runs (72 to 79 atoms): 30 to 31 s each on 16 vCPUs (AMD EPYC).", "searches for saddles and their ends with a learned potential, and not DFT (79 atoms): 7 s on one shared H100.", "rev-vdW-DF2 force constants of an adsorbate by finite differences in our DFT code, 2 runs (79 atoms): 226 to 330 s each on 16 vCPUs (AMD EPYC)."]}